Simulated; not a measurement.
{"series": "Ions by the loss of OMe from Rh(OMe)ₙ, in the gas", "what_changes": "the number of OMe ligands, n", "about": "These values are gathered from the members' own records, and the series may have further members that aren't given here. A pair of members is compared in the methods that have both. The methods disagree on it if two put it in opposite orders, each by more than any stated margin, and it's otherwise too close to tell if one is within that margin. Signs are counted likewise. A percentage is null where the mean size is within the margin. Agreement between methods doesn't show that they're right.", "quantities": [{"quantity": "the threshold at 0 K of dissociative attachment, with the electron on what is lost, in eV", "methods_and_checks": ["A threshold is the least energy that an electron has to bring for the parts at rest, with no barrier or resonance calculated, and a negative one means that the step gives out energy. Single points in PySCF, in a triple-zeta basis with diffuse functions (quadruple zeta for CCSD(T)), on ωB97X-D3(BJ) structures, with a shared spin–orbit shift and, unless the value is vertical, zero-point energy. A member may never have been made. Each ion has the lowest form that any start reached. Other isomers weren't searched for, and may lie lower. Thresholds of attachment aren't checked against measurements."], "members": [{"member": "e⁻ + Rh(OMe) → Rh + OCH3⁻", "note": "The doublet of Rh lies too close to its quartet to be sure of its spin. One determinant may give only part of the spin–orbit lowering of the free Rh, so thresholds that produce it may be too high.", "ωB97M-V": 1.21, "PBE0-D3(BJ)": 1.0, "r²SCAN-D4": 1.13, "B2GP-PLYP-D3(BJ)": 0.98, "CCSD(T)": 1.01}, {"member": "e⁻ + Rh(OMe)2 → Rh(OMe) + OCH3⁻", "note": "Rh(OMe)2 has 2 further Rh–C contacts at a bonding distance (2.25 Å) and 2 further Rh–H contacts at a bonding distance (1.78 Å).", "ωB97M-V": 1.44, "PBE0-D3(BJ)": 1.61, "r²SCAN-D4": 1.86, "B2GP-PLYP-D3(BJ)": 1.57, "CCSD(T)": 1.76}, {"member": "e⁻ + Rh(OMe)3 → Rh(OMe)2 + OCH3⁻", "note": "Rh(OMe)2 has 2 further Rh–C contacts at a bonding distance (2.25 Å) and 2 further Rh–H contacts at a bonding distance (1.78 Å).", "ωB97M-V": 0.56, "PBE0-D3(BJ)": 0.72, "r²SCAN-D4": 0.98, "B2GP-PLYP-D3(BJ)": 0.98, "CCSD(T)": 0.84}], "agreement": {"margin": 0.05, "all methods": {"on_each_member's_sign": {"agree": 3, "disagree": 0}, "on_each_pair's_order": {"agree": 2, "disagree": 0, "too_close_to_tell": 1}}, "PBE0-D3(BJ) against ωB97M-V": {"on_each_member's_sign": {"agree": 3, "disagree": 0}, "on_each_pair's_order": {"agree": 3, "disagree": 0}, "mean_difference": 0.04, "mean_absolute_difference_as_percent_of_the_mean_size": 16.8, "mean_absolute_difference_in_changes_between_members_as_percent_of_their_mean_size": 43.2}, "r²SCAN-D4 against ωB97M-V": {"on_each_member's_sign": {"agree": 3, "disagree": 0}, "on_each_pair's_order": {"agree": 3, "disagree": 0}, "mean_difference": 0.253, "mean_absolute_difference_as_percent_of_the_mean_size": 28.7, "mean_absolute_difference_in_changes_between_members_as_percent_of_their_mean_size": 56.8}, "B2GP-PLYP-D3(BJ) against ωB97M-V": {"on_each_member's_sign": {"agree": 3, "disagree": 0}, "on_each_pair's_order": {"agree": 2, "disagree": 0, "too_close_to_tell": 1}, "mean_difference": 0.107, "mean_absolute_difference_as_percent_of_the_mean_size": 24.3, "mean_absolute_difference_in_changes_between_members_as_percent_of_their_mean_size": 73.9}, "CCSD(T) against ωB97M-V": {"on_each_member's_sign": {"agree": 3, "disagree": 0}, "on_each_pair's_order": {"agree": 3, "disagree": 0}, "mean_difference": 0.133, "mean_absolute_difference_as_percent_of_the_mean_size": 24.9, "mean_absolute_difference_in_changes_between_members_as_percent_of_their_mean_size": 59.1}}}, {"quantity": "the threshold at 0 K of dissociative ionisation, in eV", "methods_and_checks": ["A threshold is the least energy that an electron has to bring for the parts at rest, with no barrier or resonance calculated, and a negative one means that the step gives out energy. Single points in PySCF, in a triple-zeta basis with diffuse functions (quadruple zeta for CCSD(T)), on ωB97X-D3(BJ) structures, with a shared spin–orbit shift and, unless the value is vertical, zero-point energy. A member may never have been made. Each ion has the lowest form that any start reached. Other isomers weren't searched for, and may lie lower. The check that follows covers only the members that are marked as within it. On 16 measured thresholds of dissociative ionisation (of halomethanes, three hydrides and three carbonyls), ωB97M-V is off by a mean of 0.25 eV (2.1%), which passes the limit of 3% that was set beforehand, as do its trends."], "members": [{"member": "e⁻ + Rh(OMe) → Rh⁺ + OCH3 + 2 e⁻", "note": "One determinant may give only part of the spin–orbit lowering of the free Rh⁺, so thresholds that produce it may be too high.", "ωB97M-V": 9.78, "PBE0-D3(BJ)": 9.9, "r²SCAN-D4": 10.22, "B2GP-PLYP-D3(BJ)": 9.88, "CCSD(T)": 9.99}, {"member": "e⁻ + Rh(OMe)2 → Rh(OMe)⁺ (rearranged) + OCH3 + 2 e⁻", "note": "Rh(OMe)2 has 2 further Rh–C contacts at a bonding distance (2.25 Å) and 2 further Rh–H contacts at a bonding distance (1.78 Å). Rh(OMe)⁺ has 1 stretched or broken C–H bond (2.99 Å) and 1 new Rh–H contact at a bonding distance (1.50 Å). So this value isn't comparable with an intact ion's.", "ωB97M-V": 9.91, "PBE0-D3(BJ)": 10.12, "r²SCAN-D4": 10.38, "B2GP-PLYP-D3(BJ)": 10.08, "CCSD(T)": 10.25}, {"member": "e⁻ + Rh(OMe)3 → Rh(OMe)2⁺ (rearranged) + OCH3 + 2 e⁻", "note": "Rh(OMe)2⁺ has 2 stretched or broken C–H bonds (2.49, 3.03 Å). So this value isn't comparable with an intact ion's.", "ωB97M-V": 9.01, "PBE0-D3(BJ)": 9.31, "r²SCAN-D4": 9.48, "B2GP-PLYP-D3(BJ)": 9.33, "CCSD(T)": 9.32}], "agreement": {"margin": 0.05, "all methods": {"on_each_member's_sign": {"agree": 3, "disagree": 0}, "on_each_pair's_order": {"agree": 3, "disagree": 0}}, "PBE0-D3(BJ) against ωB97M-V": {"on_each_member's_sign": {"agree": 3, "disagree": 0}, "on_each_pair's_order": {"agree": 3, "disagree": 0}, "mean_difference": 0.21, "mean_absolute_difference_as_percent_of_the_mean_size": 2.2, "mean_absolute_difference_in_changes_between_members_as_percent_of_their_mean_size": 20.0}, "r²SCAN-D4 against ωB97M-V": {"on_each_member's_sign": {"agree": 3, "disagree": 0}, "on_each_pair's_order": {"agree": 3, "disagree": 0}, "mean_difference": 0.46, "mean_absolute_difference_as_percent_of_the_mean_size": 4.8, "mean_absolute_difference_in_changes_between_members_as_percent_of_their_mean_size": 3.3}, "B2GP-PLYP-D3(BJ) against ωB97M-V": {"on_each_member's_sign": {"agree": 3, "disagree": 0}, "on_each_pair's_order": {"agree": 3, "disagree": 0}, "mean_difference": 0.197, "mean_absolute_difference_as_percent_of_the_mean_size": 2.1, "mean_absolute_difference_in_changes_between_members_as_percent_of_their_mean_size": 24.4}, "CCSD(T) against ωB97M-V": {"on_each_member's_sign": {"agree": 3, "disagree": 0}, "on_each_pair's_order": {"agree": 3, "disagree": 0}, "mean_difference": 0.287, "mean_absolute_difference_as_percent_of_the_mean_size": 3.0, "mean_absolute_difference_in_changes_between_members_as_percent_of_their_mean_size": 14.4}}}, {"quantity": "the threshold at 0 K of dissociative attachment, with the electron on what remains, in eV", "methods_and_checks": ["A threshold is the least energy that an electron has to bring for the parts at rest, with no barrier or resonance calculated, and a negative one means that the step gives out energy. Single points in PySCF, in a triple-zeta basis with diffuse functions (quadruple zeta for CCSD(T)), on ωB97X-D3(BJ) structures, with a shared spin–orbit shift and, unless the value is vertical, zero-point energy. A member may never have been made. Each ion has the lowest form that any start reached. Other isomers weren't searched for, and may lie lower. Thresholds of attachment aren't checked against measurements."], "members": [{"member": "e⁻ + Rh(OMe) → Rh⁻ + OCH3", "note": "One determinant may give only part of the spin–orbit lowering of the free Rh⁻, so thresholds that produce it may be too high.", "ωB97M-V": 1.67, "PBE0-D3(BJ)": 1.46, "r²SCAN-D4": 1.51, "B2GP-PLYP-D3(BJ)": 1.51, "CCSD(T)": 1.42}, {"member": "e⁻ + Rh(OMe)2 → Rh(OMe)⁻ + OCH3", "note": "Rh(OMe)2 has 2 further Rh–C contacts at a bonding distance (2.25 Å) and 2 further Rh–H contacts at a bonding distance (1.78 Å). The methods disagree on the spin of Rh(OMe)⁻: the quartet is lower in B2GP-PLYP-D3(BJ), by up to 0.04 eV. The relaxed Rh(OMe)⁻ is taken as the doublet in every method. In ωB97M-V, Rh(OMe)⁻ is a mixture of spins (⟨S²⟩ is 1.31, against 0.75 for a pure doublet), and no energy is corrected for that.", "ωB97M-V": 1.95, "PBE0-D3(BJ)": 1.98, "r²SCAN-D4": 2.13, "B2GP-PLYP-D3(BJ)": 2.1, "CCSD(T)": 2.18}, {"member": "e⁻ + Rh(OMe)3 → Rh(OMe)2⁻ (rearranged) + OCH3", "note": "Rh(OMe)2⁻ has 2 stretched or broken Rh–H bonds (3.27, 3.29 Å). So this value isn't comparable with an intact ion's. ωB97M-V is 0.42 eV from CCSD(T) for this value, so the main value is unsure. CCSD(T) is unsure, since its triples move it by 0.63 eV for this value.", "ωB97M-V": 0.25, "PBE0-D3(BJ)": 0.45, "r²SCAN-D4": 0.85, "B2GP-PLYP-D3(BJ)": 0.69, "CCSD(T)": 0.66}], "agreement": {"margin": 0.05, "all methods": {"on_each_member's_sign": {"agree": 3, "disagree": 0}, "on_each_pair's_order": {"agree": 3, "disagree": 0}}, "PBE0-D3(BJ) against ωB97M-V": {"on_each_member's_sign": {"agree": 3, "disagree": 0}, "on_each_pair's_order": {"agree": 3, "disagree": 0}, "mean_difference": 0.00667, "mean_absolute_difference_as_percent_of_the_mean_size": 11.4, "mean_absolute_difference_in_changes_between_members_as_percent_of_their_mean_size": 24.1}, "r²SCAN-D4 against ωB97M-V": {"on_each_member's_sign": {"agree": 3, "disagree": 0}, "on_each_pair's_order": {"agree": 3, "disagree": 0}, "mean_difference": 0.207, "mean_absolute_difference_as_percent_of_the_mean_size": 24.3, "mean_absolute_difference_in_changes_between_members_as_percent_of_their_mean_size": 44.7}, "B2GP-PLYP-D3(BJ) against ωB97M-V": {"on_each_member's_sign": {"agree": 3, "disagree": 0}, "on_each_pair's_order": {"agree": 3, "disagree": 0}, "mean_difference": 0.143, "mean_absolute_difference_as_percent_of_the_mean_size": 19.4, "mean_absolute_difference_in_changes_between_members_as_percent_of_their_mean_size": 35.3}, "CCSD(T) against ωB97M-V": {"on_each_member's_sign": {"agree": 3, "disagree": 0}, "on_each_pair's_order": {"agree": 3, "disagree": 0}, "mean_difference": 0.13, "mean_absolute_difference_as_percent_of_the_mean_size": 23.0, "mean_absolute_difference_in_changes_between_members_as_percent_of_their_mean_size": 38.8}}}]}